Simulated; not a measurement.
{"formula": "Tl2SnTeSe5", "space_group": "Cmc2_1", "property": "orbital make-up of the electronic states", "method": {"name": "r²SCAN+rVV10, with Löwdin's projections of the states", "program": "our DFT code", "known_error": "In our tests on 61 crystals, our DFT code and VASP agreed within 0.05 eV on a centre and 1 point on a share nine times in ten, but another choice of orbitals often changes a share by 10 to 60% of itself, and typically moves a centre by 0.1 eV, or by 0.3 for an early metal's d and 0.7 for a metal's p."}, "notes": ["Our DFT code projects the states on free atoms' orbitals, made orthogonal by Löwdin's method, and our own script averages over energy, so counts and shares are approximate.", "A shell's centre is the mean energy of the middle 80% of its filled states, over all its element's atoms, and its marks are the means around their 10% and 90% points. Its count includes its share of the bonds, so a formally empty shell has one too.", "Energies are from the valence-band top, and states are counted down to −17 eV. A shell may have gaps between its marks, so its centre is a mean and needn't be a level. Weight in a distant band can pull a mark far out, and the centre too.", "The shares of the highest filled and the lowest empty state are means over any states that are degenerate with them. Those within 0.3 eV can differ, since a flatter band nearby can outweigh that state.", "The rest of the states lies in shells that aren't named, such as most elements' outer s, or in no orbital, as between the atoms.", "These states are calculated without spin–orbit coupling, which would split Se 4p, Sn 5p, Te 5p and Tl 6p, and could mix or swap the make-up of the band edges.", "The remaining notes are on the crystal's structure and ground state.", "The ground state's band edges weren't searched for again with spin–orbit coupling, so its gap with that may be too wide. The ground state's two gaps alone don't show whether spin–orbit coupling has inverted the bands."], "caution": "The crystal's structure or ground state is in some doubt; see the notes after the results.", "values": {"filled_shells": {"Tl 6s": {"electrons_per_atom": 1.9, "centre_eV": -4.57, "lower_mark_eV": -6.2, "upper_mark_eV": -0.9}, "Tl 6p": {"electrons_per_atom": 1.1, "centre_eV": null, "lower_mark_eV": null, "upper_mark_eV": -1.3}, "Sn 5s": {"electrons_per_atom": 1.3, "centre_eV": -8.52, "lower_mark_eV": -14.0, "upper_mark_eV": -6.2}, "Sn 5p": {"electrons_per_atom": 2.1, "centre_eV": null, "lower_mark_eV": null, "upper_mark_eV": -2.6}, "Te 5s": {"electrons_per_atom": 1.9, "centre_eV": -12.02, "lower_mark_eV": -15.1, "upper_mark_eV": -4.8}, "Te 5p": {"electrons_per_atom": 3.3, "centre_eV": null, "lower_mark_eV": null, "upper_mark_eV": -2.7}, "Se 4p": {"electrons_per_atom": 4.4, "centre_eV": -2.71, "lower_mark_eV": -5.9, "upper_mark_eV": -1.0}}, "shares_within_0.3_eV_of_the_valence_band_top_percent": {"Se 4p": 60, "Tl 6s": 23, "Te 5p": 6, "Tl 6p": 5, "Sn 5p": 1, "Sn 5s": 1, "the rest": 4}, "shares_within_0.3_eV_of_the_conduction_band_bottom_percent": {"Se 4p": 39, "Te 5p": 25, "Tl 6p": 8, "Tl 6s": 6, "Sn 5s": 6, "Sn 5p": 5, "the rest": 10}, "shares_of_the_highest_filled_state_percent": {"Se 4p": 58, "Tl 6s": 23, "Te 5p": 7, "Tl 6p": 6, "Sn 5s": 1, "the rest": 4}, "shares_of_the_lowest_empty_state_percent": {"Se 4p": 41, "Te 5p": 20, "Tl 6s": 10, "Sn 5s": 7, "Tl 6p": 7, "Sn 5p": 6, "the rest": 9}}, "structure": {"cell": {"a": 4.07, "b": 18.999, "c": 13.486}, "sites": [["Tl", "4a", 0, 0.1141, 0], ["Tl", "4a", 0, 0.1338, 0.369], ["Sn", "4a", 0, 0.4408, 0.2587], ["Te", "4a", 0, 0.2221, 0.656], ["Se", "4a", 0, 0.0404, 0.6402], ["Se", "4a", 0, 0.2878, 0.0211], ["Se", "4a", 0, 0.3126, 0.3169], ["Se", "4a", 0, 0.3516, 0.6833], ["Se", "4a", 0, 0.4865, 0.9112]], "relaxed_in": "r²SCAN+rVV10", "starting_structure": "a calculated one from the Alexandria database"}, "ground_state": {"method": "r²SCAN+rVV10", "program": "our DFT code", "energy_above_hull_meV_per_atom": 11, "magnetic_order": "none"}, "notes_on_the_results": {"notes": ["Part of Tl 6p lies far down, among the s bands, which pull its lower mark down to −13.6 eV, and can pull its centre too, which comes out at −4.65 eV, so neither is given as a value.", "Part of Sn 5p lies far down, among the s bands, which pull its lower mark down to −13.3 eV, and can pull its centre too, which comes out at −5.61 eV, so neither is given as a value.", "Part of Te 5p lies far down, among the s bands, which pull its lower mark down to −10.1 eV, and can pull its centre too, which comes out at −4.86 eV, so neither is given as a value.", "The remaining notes are on the crystal's structure and ground state.", "In r²SCAN+rVV10, a gap as narrow as this crystal's is often half the real one, or less."]}, "run_times": {"this_property": ["Our DFT code, r²SCAN+rVV10 single point with density of states (18 atoms, 192 k-points, 980-point k-mesh for the density of states): 4.1 min on 16 vCPUs (Intel Xeon)."]}}